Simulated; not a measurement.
{"formula": "NdVO4", "space_group": "I4_1/amd", "property": "the optical frequencies, with the atoms that move in each", "method": {"name": "lattice dynamics at Γ, starting from the crystal as relaxed in r²SCAN+D4", "program": "our DFT code", "run_in": "r²SCAN+D4", "as_run": ["Our DFT code calculated the vibrations at Γ from displacements in r²SCAN+D4, for the relaxed crystal."], "in_general": "The harmonic frequencies at the zone centre of the primitive cell are calculated in the ground state's own method and magnetic order, for a metal or an insulator. They leave out the longitudinal shift, anharmonicity and the rest of the zone, so they can't show that a crystal is stable. Against 15 or more crystals' measurements, r²SCAN's and HSE06's highest frequency was typically 2 or 3% off, more if soft. Our DFT code gives the force constants, or VASP the forces on displaced atoms, from which our own scripts take them. The scripts impose the crystal's symmetry and the acoustic sum rule, and find the modes.", "caveats": ["Our PAW files hold the 4f electrons of Nd in the core, as those of a trivalent ion, so its 4f moments and levels are left out unless a method treats that shell by name."]}, "notes": ["Our DFT code calculated the vibrations at Γ from displacements in r²SCAN+D4, for the relaxed crystal."], "values": {"lowest_optical_vibration_at_Γ_in_cm⁻¹": 80, "highest_vibration_at_Γ_without_the_longitudinal_shift_in_cm⁻¹": 903}, "structure": {"origin_choice": 2, "cell": {"a": 7.342, "c": 6.429}, "sites": [["Nd", "4a", 0, 0.75, 0.125], ["V", "4b", 0, 0.25, 0.375], ["O", "16h", 0, 0.0705, 0.2062]], "relaxed_in": "r²SCAN+D4", "starting_structure": "a measured one from the Crystallography Open Database"}, "notes_on_the_results": {"notes": ["Optical vibrations at Γ in cm⁻¹, each with the element that has the largest share of its kinetic energy: 80 (100% O), 117 (×2, 54% Nd), 130 (86% Nd), 157 (×2, 56% O), 161 (100% O), 171 (×2, 39% O), 229 (45% O), 248 (×2, 63% O), 249 (50% O), 266 (100% O), 271 (×2, 91% O), 307 (×2, 78% O), 338 (100% O), 382 (×2, 89% O), 389 (100% O), 452 (68% O), 457 (100% O), 481 (78% O), 791 (×2, 67% O), 817 (62% O), 822 (66% O), 830 (×2, 69% O), 891 (100% O), 903 (100% O). In a polar crystal these are the transverse frequencies.", "Each element's frequency in cm⁻¹, if one of its atoms moved in every primitive cell, all in step, with the other atoms held, as a root mean square over sites and directions: Nd 149, V 516 and O 495. The root mean square of all the frequencies at Γ, with the three acoustic ones as zero, is 460 cm⁻¹."]}, "run_times": {"this_calculation": ["Our DFT code, r²SCAN+D4 finite-difference Γ-point phonons with their ground state (12 atoms, 45 k-points): 23 s on 16 vCPUs (AMD EPYC)."]}}